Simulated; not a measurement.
{"formula": "Ba4BiPO", "space_group": "I4mm", "property": "effective masses", "method": {"name": "r²SCAN+rVV10 without spin–orbit coupling or phonons, as the bare bands' conductivity masses, averaged over each edge's carriers at 300 K", "program": "The DFT code and BoltzTraP2 26.3.1", "known_error": "Without spin–orbit coupling, masses in compounds of Tl, Pb, Bi, Po or At can be far off, and in our tests on two lead chalcogenides were about four times the measured ones or more."}, "notes": ["A carrier's mass is the harmonic mean over directions.", "The distance to the next band is the least at one k-point, among the states within 0.1 eV of the edge.", "Spin–orbit coupling on its heavy atoms can change the masses markedly.", "Coordinates of k are in the reciprocal axes of the conventional cell.", "The remaining notes are on the crystal's structure and ground state.", "The ground state's two gaps alone don't show whether spin–orbit coupling has inverted the bands.", "Without spin–orbit coupling, the gap in r²SCAN+rVV10 of a compound of Pb, Bi or Po can be far wider than the real one, as it is in PbTe and Bi₂Te₃.", "With spin–orbit coupling a gap in r²SCAN+rVV10 is usually too narrow, unless the bands are inverted, so it needn't be nearer the real one than the gap without."], "caution": "Some of these results are doubtful; see the notes after them.", "values": {"electron_mass_mₑ": 0.29, "electron_masses_by_direction_mₑ": {"in the ab plane": 0.21, "along c": 1.1}, "electron_density_of_states_mass_mₑ": 0.33, "effective_density_of_conduction_states_at_300_K_per_cm3": 4.8e+18, "conduction_bottom_at": "zone-boundary point k = (0, 0, 1)", "distance_to_the_next_conduction_band_eV": 0.38, "hole_mass_mₑ": 0.37, "hole_masses_by_direction_mₑ": {"in the ab plane": 0.27, "along c": 1.5}, "hole_density_of_states_mass_mₑ": 0.87, "effective_density_of_valence_states_at_300_K_per_cm3": 2e+19, "valence_top_at": "zone-boundary point k = (0, 0, 1)", "distance_to_the_next_valence_band_eV": 0.0}, "structure": {"cell": {"a": 5.148, "c": 18.263}, "sites": [["Ba", "2a", 0, 0, 0], ["Ba", "2a", 0, 0, 0.3603], ["Ba", "4b", 0, 0.5, 0.1601], ["Bi", "2a", 0, 0, 0.8055], ["P", "2a", 0, 0, 0.536], ["O", "2a", 0, 0, 0.1389]], "relaxed_in": "r²SCAN+rVV10", "starting_structure": "a calculated one from the Open Quantum Materials Database"}, "ground_state": {"method": "r²SCAN+rVV10", "program": "dft", "energy_above_hull_meV_per_atom": 2, "magnetic_order": "none"}, "notes_on_the_results": {"notes": ["Two bands meet at the valence top.", "Spin–orbit coupling may invert these bands, which would make these masses false."]}, "run_times": {"this_property": ["r²SCAN+rVV10 single point with band energies, 3 runs (7 atoms, 100 k-points): from 12 s (bands at 1 k-point) to 22 s (bands at 72 k-points) on 4 vCPUs (AMD EPYC), summing to 51 s.", "r²SCAN+rVV10 single point with band energies, 4 runs (7 atoms, 100 k-points): from 12 s (bands at 119 k-points) to 16 s (bands at 320 k-points) on 16 vCPUs (AMD EPYC), summing to 55 s.", "BoltzTraP2, band interpolation and Boltzmann transport (7 atoms, 5 bands, 399 irreducible k-points): 12 s on 4 vCPUs (AMD EPYC).", "Together these used 19 vCPU-minutes."]}}